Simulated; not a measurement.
{"formula": "Eu4Mg3H14", "space_group": "P-62m", "property": "band gap and magnetic moments under pressure", "method": {"name": "r²SCAN, from cells of slightly less and more volume with the shape and atoms relaxed, at 0 K", "program": "dft", "known_error": "In our tests of r²SCAN on nine mostly stiff crystals without moments, the gap's dE/d ln V was on average 1.0 eV from the measured one and its dE/dP 7 meV per GPa, though a soft crystal's error per GPa can be many times that, and those tests say nothing of a magnet's slopes."}, "notes": ["The remaining notes are on the crystal's structure and ground state.", "r²SCAN can make the volume of a compound of divalent Eu 5% too small.", "r²SCAN puts europium's filled 4f states too high, so the real gap may be much wider than r²SCAN's.", "r²SCAN can choose the wrong magnetic order, or give one to a crystal that really has none."], "caution": "Some of these results are doubtful; see the notes after them.", "values": {"gap_slope_with_pressure_meV_per_GPa": -13.3, "gap_slope_with_log_volume_eV": 0.62, "least_direct_gap_slope_with_log_volume_eV": 0.85, "log_moment_slope_with_log_volume": 0.01, "hydrostatic_bulk_modulus_GPa": 47.0}, "structure": {"cell": {"a": 6.406, "c": 7.007}, "sites": [["Eu", "2c", "1/3", "2/3", 0], ["Eu", "2e", 0, 0, 0.2379], ["Mg", "3g", 0.4564, 0, 0.5], ["H", "2d", "1/3", "2/3", 0.5], ["H", "3f", 0.7354, 0, 0], ["H", "3g", 0.7659, 0, 0.5], ["H", "6i", 0.3884, 0, 0.2306]], "relaxed_in": "r²SCAN", "starting_structure": "a guess, made by putting other elements into another crystal's structure, and relaxing or resizing it with learned potentials"}, "ground_state": {"method": "r²SCAN", "program": "dft", "energy_above_hull_meV_per_atom": 3, "band_gap_eV": 0.67, "magnetic_order": "ferromagnetic"}, "notes_on_the_results": {"notes": ["With 2% less and more volume (steps of 0.02 in ln V), and the shape and atoms relaxed, in the same magnetic order, the pressure changes by +0.98 and −0.90 GPa, which is a bulk modulus of 47.0 GPa. Each 1% of volume changes a by 0.34% and c by 0.33%.", "The r²SCAN gap changes by −13 meV when squeezed and by +12 meV when stretched, so dE/d ln V is 0.62 eV and dE/dP is −13.3 meV per GPa.", "The least direct gap changes by −17 meV when squeezed and by +17 meV when stretched, so its dE/d ln V is 0.85 eV and its dE/dP is −18.0 meV per GPa.", "The integral of the spin density's size, which is 1.36 μB per atom, changes by −0.01% when squeezed and by +0.01% when stretched, so d ln m/d ln V is 0.01. The net moment doesn't change.", "A slope of under 1 eV in the volume is within the method's error, so even its sign is unsure."]}, "run_times": {"this_property": ["r²SCAN relaxation in a fixed cell, 5 runs (21 atoms, 6×6×6 k-mesh, spin-polarised): from 12 s (2 steps) to 38 s (4 steps) on 16 vCPUs, summing to 1.8 min.", "r²SCAN single point with band energies, 3 runs (21 atoms, 6×6×6 k-mesh, spin-polarised): from 15 s (bands at 33 k-points) to 26 s (bands at 41 k-points) on 16 vCPUs, summing to 61 s.", "Together these used 45 vCPU-minutes."]}}